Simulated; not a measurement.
{"formula": "Y3RuPt2", "space_group": "Cmmm", "property": "electric field gradients and quadrupole couplings", "method": {"name": "r²SCAN", "program": "dft", "known_error": "In our tests on 74 crystals, 83 quadrupole couplings of various elements lay typically 10% from the measured ones, and within 25% four times in five, though small ones can be far off."}, "notes": ["Spin–orbit coupling is left out, which can move the gradients at and beside Pt. In our tests it moved some heavy elements' by next to nothing, and Bi's in Bi₂Se₃ by over half."], "caution": "Some of these results are doubtful; see the notes after them.", "values": {"sites": null}, "structure": {"cell": {"a": 4.863, "b": 14.572, "c": 6.959}, "sites": [["Y", "4k", 0, 0, 0.2479], ["Y", "8n", 0, 0.3317, 0.2458], ["Ru", "4i", 0, 0.1671, 0], ["Pt", "2b", 0.5, 0, 0], ["Pt", "2c", 0.5, 0, 0.5], ["Pt", "4j", 0, 0.1655, 0.5]], "relaxed_in": "r²SCAN", "starting_structure": "a calculated one from the Alexandria database"}, "ground_state": {"method": "r²SCAN", "program": "dft", "energy_above_hull_meV_per_atom": 37, "magnetic_order": "none"}, "notes_on_the_results": {"notes": ["The gradients are for atoms at rest. Vzz is the tensor's principal value of largest size, in 10²¹ V/m², and η its asymmetry. A site's number counts its element's sites in the structure's order. None is given as a value, since a gradient at Pt didn't settle.", "At Pt1, Vzz = +12.7 along c and η = 0.05.", "The gradient at Pt2 didn't settle, since its Vzz of about +1.29 changes by 0.36 on a coarser mesh of k-points.", "At Pt3, Vzz = −9.58 along c and η = 0.09.", "By Löwdin's projections, Pt1's d orbitals hold 8.99 electrons, and dxy + dx²−y² − (dxz + dyz)/2 − dz² is −0.07, with z along the axis of Vzz; Pt3's d orbitals hold 9.06 electrons, and dxy + dx²−y² − (dxz + dyz)/2 − dz² is +0.03, with z along the axis of Vzz. These counts move charge from anions to cations, so they compare only between sites with like neighbours, and to about 0.03 electron. A positive imbalance makes Vzz more positive, but uneven p orbitals, which aren't counted, often outweigh it.", "Vzz at other sites: Y1 −0.63 (with η = 0.82, so of unsure sign), Y2 +0.25, Ru +1.96.", "At another element's site that isn't called unsure, a coarser mesh of k-points may change the gradient by up to a quarter, or by 0.04 × 10²¹ V/m² where it is small."]}, "run_times": {"this_property": ["r²SCAN single point with electric field gradients, 2 runs (12 atoms, 800 eV cutoff): 34 s (360 k-points) and 57 s (750 k-points) on 16 vCPUs (Intel Xeon).", "r²SCAN single point (12 atoms, 360 k-points): 23 s on 16 vCPUs (Intel Xeon).", "Together these used 30 vCPU-minutes."]}}